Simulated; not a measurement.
{"formula": "K2NbF7", "space_group": "P2_1/c", "property": "orbital make-up of the electronic states", "method": {"name": "r²SCAN, with Löwdin's projections of the states", "program": "our DFT code", "known_error": "In our tests on 61 crystals, our DFT code and VASP agreed within 0.05 eV on a centre and 1 point on a share nine times in ten, but another choice of orbitals often changes a share by 10 to 60% of itself, and typically moves a centre by 0.1 eV, or by 0.3 for an early metal's d and 0.7 for a metal's p."}, "notes": ["Our DFT code projects the states on free atoms' orbitals, made orthogonal by Löwdin's method, and our own script averages over energy, so counts and shares are approximate.", "A shell's centre is the mean energy of the middle 80% of its filled states, over all its element's atoms, and its marks are the means around their 10% and 90% points. Its count includes its share of the bonds, so a formally empty shell has one too.", "What a shell has below the lowest energy that is counted, as in the 2s bands of N, O and F, is left out, so its count can be short.", "Energies are from the valence-band top, and states are counted down to −12 eV, or −17 for K 3p. A shell may have gaps between its marks, so its centre is a mean and needn't be a level. Weight in a distant band can pull a mark far out, and the centre too.", "The shares of the highest filled and the lowest empty state are means over any states that are degenerate with them. Those within 0.3 eV can differ, since a flatter band nearby can outweigh that state.", "The rest of the states lies in shells that aren't named, such as most elements' outer s, or in no orbital, as between the atoms. Most metals' empty p shells aren't projected on, so their neighbours' counts and shares take in part of that weight.", "The remaining notes are on the crystal's structure and ground state.", "The gap of a halide in r²SCAN is typically 25 to 35% too narrow, by our tests."], "values": {"filled_shells": {"K 3p": {"electrons_per_atom": 6.0, "centre_eV": -8.97, "lower_mark_eV": -9.0, "upper_mark_eV": -8.9}, "Nb 4d": {"electrons_per_atom": 2.1, "centre_eV": -3.34, "lower_mark_eV": -3.6, "upper_mark_eV": -3.0}, "F 2p": {"electrons_per_atom": 5.6, "centre_eV": -1.58, "lower_mark_eV": -3.4, "upper_mark_eV": -0.3}}, "shares_within_0.3_eV_of_the_valence_band_top_percent": {"F 2p": 99, "the rest": 1}, "shares_within_0.3_eV_of_the_conduction_band_bottom_percent": {"Nb 4d": 72, "F 2p": 22, "the rest": 6}, "shares_of_the_highest_filled_state_percent": {"F 2p": 99}, "shares_of_the_lowest_empty_state_percent": {"Nb 4d": 71, "F 2p": 22, "the rest": 7}}, "structure": {"cell": {"a": 5.774, "b": 12.659, "c": 8.507, "beta": 90.07}, "sites": [["K", "4e", 0.237, 0.2173, 0.4451], ["K", "4e", 0.2378, 0.5599, 0.3204], ["Nb", "4e", 0.2735, 0.6289, 0.7799], ["F", "4e", 0.0433, 0.6075, 0.6111], ["F", "4e", 0.0439, 0.7442, 0.8018], ["F", "4e", 0.1934, 0.6253, 0.0009], ["F", "4e", 0.2077, 0.0216, 0.2914], ["F", "4e", 0.4348, 0.0767, 0.6303], ["F", "4e", 0.4641, 0.7424, 0.2933], ["F", "4e", 0.4662, 0.6099, 0.5914]], "relaxed_in": "r²SCAN", "starting_structure": "a calculated one from the Materials Project"}, "ground_state": {"method": "r²SCAN", "program": "our DFT code", "energy_above_hull_meV_per_atom": 0, "magnetic_order": "none"}, "notes_on_the_results": {"notes": ["The highest energy at which K 3p holds most of the states is −8.86 eV, and the next band begins 5.15 eV above that."]}, "run_times": {"this_property": ["Our DFT code, r²SCAN single point with density of states (40 atoms, 45 k-points, 350-point k-mesh for the density of states): 1.8 min on 16 vCPUs (AMD EPYC)."]}}